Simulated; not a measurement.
{"layers_of": "SiF", "formula": "SiF", "series": "Only the coverage changes.", "face": "Mo(111)", "about": "Part of a network of reactions for the thermal atomic layer deposition of Mo on itself. The slab was cut from the crystal at rev-vdW-DF2's lattice (a = 3.149 Å), and is 9.7 Å thick, with its lowest 50% of atoms held. In rev-vdW-DF2 its surface energy is 8% above that of the lowest face that was tried, (110). In rev-vdW-DF2's tests of this slab with Cl, CO and an adatom, a finer k-mesh than the energies' moved an energy of adsorption by up to 0.03 eV (1.5%), a wider cell (where the site was the same) by 0.010 eV (0.6%), and more held layers by 0.06 eV (3.7%), where the percentages are of those energies' mean size.", "method": "Plane-wave PAW DFT in our DFT code. rev-vdW-DF2 made the structures and vibrations, from starts that learned potentials proposed, and r²SCAN+rVV10, optB88-vdW and RPBE are single points on those structures. optB88-vdW is close kin to rev-vdW-DF2, so their agreement shows little. RPBE has no dispersion, so it binds large fragments too weakly, to the slab and to each other. A star marks what is adsorbed. Energies are electronic, with no zero-point energy unless they say so. PET-MAD ran with D3 dispersion. The slab is Mo84, with its lowest 42 atoms held, in a cell of 1.20 nm² by 27.5 Å, with a dipole correction. Its k-mesh is 2×2 shifted for structures and 3×3 shifted for energies, which are extrapolated from a Gaussian smearing of 0.2 eV. Each energy had a search for lower electronic states. rev-vdW-DF2's also tested for a magnet, and the other methods have spin only where it found one. Each layer is the lowest that was found with every copy whole and touching the slab, and with no atom of the slab over about 1.8 Å from its site. It has to repeat with the cell, so an order that doesn't fit is missed. Copies may not come within bonding distance, of about 1.25 single bonds, except by metal, Si or B atoms, or as bare P. Nothing here tests a layer against breaking up, or against a compound of the film.", "known_errors": ["Against 9 binding energies of H, O and small molecules on Ru, Rh and Ir, derived from measurements, the mean absolute error was 0.33 eV (29% of the mean size) in rev-vdW-DF2, 0.49 (43%) in r²SCAN+rVV10, 0.33 (29%) in optB88-vdW and 0.29 (25%) in RPBE. In rev-vdW-DF2, all of them were too strong. RPBE's error is mostly that of NH₃ and two alkanes, which it binds too weakly or not at all. In rev-vdW-DF2, 7 differences between them of over 0.2 eV (0.61 on average) were 25% off, and 100% had the right sign. So rev-vdW-DF2 missed our pass mark (0.2 eV and 25%, with differences under 50% off and 85% right in sign). Trends between faces are barely tested. No measured case had a halogen, a precursor or a large ligand, or was on Mo or a compound.", "Against the 7 densest layers seen in vacuum on Ru and Rh, the mean absolute error was 0.10 of a layer (17% of the mean size) in rev-vdW-DF2, 0.14 (23%) in r²SCAN+rVV10, 0.10 (17%) in optB88-vdW and 0.08 (14%) in RPBE. Ours end where one more molecule binds by under 30 kT, partly at assumed temperatures, and Cl's and Br's were 56% and 31% too dense in rev-vdW-DF2, though slow sticking may limit the measured ones. Against 2 measured falls of binding with coverage on Ru, the mean absolute error was 0.18 eV (41% of the mean size) in rev-vdW-DF2, 0.15 (34%) in r²SCAN+rVV10, 0.18 (40%) in optB88-vdW and 0.07 (16%) in RPBE. So rev-vdW-DF2 met our pass mark (20% in the layers, and 0.2 eV and 50% in the falls). No measured case was of a large ligand, or on Mo or a compound.", "For 42 random fragments and faces, a search twice as long from another seed differed by 0.010 eV a copy on average over 216 counts (4% of their mean change with coverage), and 0.24 at worst, where no atom of the slab had moved by over 0.8 Å. Where one had, it was 0.037 eV a copy on average over 69 counts (11% of their mean change with coverage), and 0.23 at worst.", "In 54 random cases with no spin in the narrower cells, VASP's r²SCAN+rVV10 gave the changes in a copy's mean energy with coverage within 0.011 eV of this program's on average (2.4% of their mean size), and 0.05 eV at worst."], "search": "At each count the learned potential PET-MAD began 64 to 112 relaxations, of ordered and random arrangements and of changes to the lowest. Another learned potential also ranked the lowest, with short anneals. DFT relaxed up to 4 of each count, and a lower one may exist.", "reaction": "HF(g) + SiH4(g) → SiF* + 2.5 H2(g)", "how_to_read": "A further copy's energy is the mean for those added since the row before. Structures have z from the clean slab's highest atom. Only the last listed copy vibrates, with everything else still, and it needn't be a typical one.", "clean_face_in_rev-vdW-DF2": {"sides_Å": [[11.78, 0.0], [-5.89, 10.2]], "repeats_of_its_smallest_cell": 7, "work_function_eV": 4.27, "highest_atoms_Å": "Mo 2.52 6.31 -1.44; Mo 5.88 3.40 -1.44; Mo 9.25 0.48 -1.44; Mo -1.69 4.86 -1.44; Mo 1.68 1.94 -1.44; Mo -0.85 9.23 -1.44; Mo 6.72 7.77 -1.44; Mo -0.01 6.80 -0.72; Mo 3.36 3.88 -0.72; Mo 6.73 0.97 -0.72; Mo 7.57 5.34 -0.72; Mo -0.85 2.43 -0.72; Mo -3.37 9.71 -0.72; Mo 4.20 8.26 -0.72; Mo 1.67 8.74 0.00; Mo 5.04 5.83 0.00; Mo 8.41 2.91 0.00; Mo -2.53 7.28 0.00; Mo 0.83 4.37 0.00; Mo 4.20 1.45 0.00; Mo -0.01 0.00 0.00"}, "layers": [{"copies": 1, "per_nm²": 0.8, "each_further_copy_eV": {"rev-vdW-DF2": -2.88, "r²SCAN+rVV10": -3.1, "optB88-vdW": -2.78, "RPBE": -2.49, "range": "0.61 eV, 22% of their mean size (0.32 eV without RPBE)", "signs": "agree"}, "in_rev-vdW-DF2": {"copies_by_their_bonds": {"Si to 7 Mo": 1}, "bonds_to_the_slab_Å": {"Si–Mo": "2.56 to 2.98"}, "mean_bader_charge_e": -0.5, "work_function_eV": 4.65, "largest_move_of_a_slab_atom_Å": 0.23, "the_last_copy's_wavenumbers_cm-1": "86 88 141 143 205 753", "structure_Å": "F 10.07 4.86 2.54; Si 10.09 4.86 0.90"}}, {"copies": 3, "per_nm²": 2.5, "each_further_copy_eV": {"rev-vdW-DF2": -2.9, "r²SCAN+rVV10": -3.11, "optB88-vdW": -2.8, "RPBE": -2.36, "range": "0.75 eV, 27% of their mean size (0.31 eV without RPBE)", "signs": "agree"}, "mean_of_all_copies_eV": {"rev-vdW-DF2": -2.89, "r²SCAN+rVV10": -3.11, "optB88-vdW": -2.79, "RPBE": -2.4}, "in_rev-vdW-DF2": {"copies_by_their_bonds": {"F to 1 Mo; Si to 7 Mo": 2, "Si to 7 Mo": 1}, "bonds_to_the_slab_Å": {"F–Mo": "2.25 to 2.27", "Si–Mo": "2.53 to 3.07"}, "to_the_nearest_other_copy_Å": "4.28 to 4.32", "mean_bader_charge_e": -0.56, "work_function_eV": 5.0, "largest_move_of_a_slab_atom_Å": 0.22, "the_last_copy_is_bonded": "F to 1 Mo; Si to 7 Mo", "the_last_copy's_wavenumbers_cm-1": "128 148 191 201 254 494", "structure_Å": "F 8.42 -0.53 1.96; Si 9.36 0.55 0.89; F 1.66 2.00 2.54; Si 1.68 1.90 0.90; F 5.83 6.80 1.94; Si 6.76 7.90 0.90"}}, {"copies": 7, "per_nm²": 5.8, "each_further_copy_eV": {"rev-vdW-DF2": -2.91, "r²SCAN+rVV10": -3.08, "optB88-vdW": -2.81, "RPBE": -2.34, "range": "0.74 eV, 27% of their mean size (0.27 eV without RPBE)", "signs": "agree"}, "mean_of_all_copies_eV": {"rev-vdW-DF2": -2.9, "r²SCAN+rVV10": -3.1, "optB88-vdW": -2.8, "RPBE": -2.37}, "in_rev-vdW-DF2": {"copies_by_their_bonds": {"F to 1 Mo; Si to 7 Mo": 4, "Si to 7 Mo": 3}, "bonds_to_the_slab_Å": {"F–Mo": "2.33 to 2.46", "Si–Mo": "2.52 to 3.15"}, "to_the_nearest_other_copy_Å": "3.20 to 3.50", "mean_bader_charge_e": -0.45, "work_function_eV": 5.91, "largest_move_of_a_slab_atom_Å": 0.34, "the_last_copy_is_bonded": "Si to 7 Mo", "the_last_copy's_wavenumbers_cm-1": "82 90 159 177 196 788", "structure_Å": "F 1.57 2.23 2.50; Si 1.67 1.80 0.94; F -0.58 4.58 2.07; Si -1.82 4.91 0.91; F 6.04 7.01 2.09; Si 6.81 7.90 0.88; F 5.15 2.48 2.08; Si 5.97 3.44 0.91; F -0.55 9.25 2.51; Si -0.99 9.16 0.95; F 2.56 9.85 2.04; Si 3.46 10.81 0.92; F 2.63 6.38 2.60; Si 2.51 6.31 0.98"}}, {"copies": 8, "per_nm²": 6.7, "each_further_copy_eV": {"rev-vdW-DF2": -2.08, "r²SCAN+rVV10": -2.32, "optB88-vdW": -1.96, "RPBE": -1.53, "range": "0.79 eV, 40% of their mean size (0.36 eV without RPBE)", "signs": "agree"}, "mean_of_all_copies_eV": {"rev-vdW-DF2": -2.8, "r²SCAN+rVV10": -3.0, "optB88-vdW": -2.7, "RPBE": -2.26}, "in_rev-vdW-DF2": {"copies_by_their_bonds": {"F to 1 Mo; Si to 7 Mo": 3, "Si to 7 Mo": 3, "Si to 3 Mo": 1, "F to 1 Mo; Si to 6 Mo": 1}, "bonds_to_the_slab_Å": {"F–Mo": "2.35 to 2.41", "Si–Mo": "2.52 to 3.16"}, "to_the_nearest_other_copy_Å": "2.28 to 4.17", "contacts_of_bonding_length_between_copies": {"Si–Si": 1}, "mean_bader_charge_e": -0.39, "work_function_eV": 6.03, "largest_move_of_a_slab_atom_Å": 0.32, "the_last_copy_is_bonded": "Si to 7 Mo", "the_last_copy's_wavenumbers_cm-1": "70 98 165 180 205 791", "structure_Å": "F 1.51 2.99 2.07; Si 1.78 1.74 0.94; F -0.61 4.81 2.05; Si -1.90 4.98 0.93; F 6.57 7.74 2.53; Si 6.74 7.88 0.92; F 5.22 2.54 2.07; Si 6.04 3.47 0.89; F -0.77 9.27 2.56; Si -0.98 9.16 0.95; F -0.99 2.27 3.25; Si -1.32 1.93 1.71; F 2.34 9.62 2.17; Si 3.18 10.49 0.97; F 2.37 6.10 2.52; Si 2.67 6.36 0.94"}}, {"copies": 10, "per_nm²": 8.3, "each_further_copy_eV": {"rev-vdW-DF2": -2.68, "r²SCAN+rVV10": -2.9, "optB88-vdW": -2.59, "RPBE": -2.15, "range": "0.75 eV, 29% of their mean size (0.31 eV without RPBE)", "signs": "agree"}, "mean_of_all_copies_eV": {"rev-vdW-DF2": -2.78, "r²SCAN+rVV10": -2.98, "optB88-vdW": -2.68, "RPBE": -2.24}, "in_rev-vdW-DF2": {"copies_by_their_bonds": {"Si to 3 Mo": 4, "F to 1 Mo; Si to 7 Mo": 2, "Si to 7 Mo": 2, "F to 1 Mo; Si to 6 Mo": 1, "Si to 6 Mo": 1}, "bonds_to_the_slab_Å": {"F–Mo": "2.37 to 2.39", "Si–Mo": "2.51 to 3.20"}, "to_the_nearest_other_copy_Å": "2.36 to 2.91", "contacts_of_bonding_length_between_copies": {"Si–Si": 5}, "mean_bader_charge_e": -0.29, "work_function_eV": 6.31, "largest_move_of_a_slab_atom_Å": 0.37, "the_last_copy_is_bonded": "Si to 3 Mo", "the_last_copy's_wavenumbers_cm-1": "140 147 221 278 332 846", "structure_Å": "F 5.99 6.84 2.05; Si 6.82 7.83 0.94; F 2.45 6.68 2.48; Si 2.57 6.16 0.94; F 10.40 0.31 2.08; Si 9.17 0.55 0.93; F 0.45 8.93 2.11; Si -0.74 9.23 0.93; F 5.92 3.44 2.55; Si 5.78 3.19 0.95; F -3.27 9.58 3.27; Si -2.96 9.38 1.71; F 1.31 1.61 2.36; Si 1.79 2.20 0.92; F -0.36 6.37 3.14; Si -0.75 5.94 1.64; F -1.05 2.97 3.12; Si -1.22 3.53 1.62; F 8.13 5.25 3.14; Si 8.70 5.14 1.64"}}, {"copies": 12, "per_nm²": 10.0, "each_further_copy_eV": {"rev-vdW-DF2": -1.8, "r²SCAN+rVV10": -1.82, "optB88-vdW": -1.82, "RPBE": -1.27, "range": "0.55 eV, 33% of their mean size (0.02 eV without RPBE)", "signs": "agree"}, "mean_of_all_copies_eV": {"rev-vdW-DF2": -2.61, "r²SCAN+rVV10": -2.79, "optB88-vdW": -2.53, "RPBE": -2.08}, "in_rev-vdW-DF2": {"copies_by_their_bonds": {"Si to 3 Mo": 5, "F to 1 Mo; Si to 7 Mo": 3, "Si to 1 Mo": 2, "Si to 7 Mo": 2}, "bonds_to_the_slab_Å": {"F–Mo": "2.31 to 2.43", "Si–Mo": "2.48 to 3.11"}, "to_the_nearest_other_copy_Å": "2.36 to 2.92", "contacts_of_bonding_length_between_copies": {"Si–Si": 9}, "mean_bader_charge_e": -0.22, "work_function_eV": 6.53, "largest_move_of_a_slab_atom_Å": 0.31, "the_last_copy_is_bonded": "Si to 3 Mo", "the_last_copy's_wavenumbers_cm-1": "129 150 210 233 337 833", "structure_Å": "F 5.91 7.06 2.10; Si 6.81 7.88 0.91; F -4.99 10.52 3.87; Si -4.49 10.09 2.41; F 3.95 3.70 3.15; Si 4.54 3.57 1.66; F 0.32 9.00 2.01; Si -0.98 9.28 0.92; F 7.26 4.87 3.11; Si 6.87 4.36 1.63; F -1.42 2.00 3.10; Si -1.86 1.52 1.63; F 6.63 1.37 3.10; Si 6.43 1.96 1.62; F -2.40 7.87 3.84; Si -2.85 8.40 2.40; F -1.57 4.82 2.55; Si -1.72 5.00 0.95; F 1.28 3.11 2.00; Si 1.77 1.85 0.95; F 2.57 6.31 2.53; Si 2.48 6.29 0.91; F 3.99 8.78 3.15; Si 3.75 9.38 1.67"}}, {"copies": 14, "per_nm²": 11.6, "each_further_copy_eV": {"rev-vdW-DF2": -1.53, "r²SCAN+rVV10": -1.74, "optB88-vdW": -1.41, "RPBE": -0.92, "range": "0.82 eV, 59% of their mean size (0.33 eV without RPBE)", "signs": "agree"}, "mean_of_all_copies_eV": {"rev-vdW-DF2": -2.46, "r²SCAN+rVV10": -2.64, "optB88-vdW": -2.37, "RPBE": -1.91}, "in_rev-vdW-DF2": {"copies_by_their_bonds": {"Si to 3 Mo": 6, "F to 1 Mo; Si to 7 Mo": 3, "Si to 1 Mo": 3, "Si to 6 Mo": 1, "Si to 7 Mo": 1}, "bonds_to_the_slab_Å": {"F–Mo": "2.33 to 2.41", "Si–Mo": "2.46 to 3.19"}, "to_the_nearest_other_copy_Å": "2.34 to 2.79", "contacts_of_bonding_length_between_copies": {"Si–Si": 14}, "mean_bader_charge_e": -0.18, "work_function_eV": 6.6, "largest_move_of_a_slab_atom_Å": 0.36, "the_last_copy_is_bonded": "Si to 3 Mo", "the_last_copy's_wavenumbers_cm-1": "133 164 219 240 344 841", "structure_Å": "F 3.95 3.81 3.16; Si 4.53 3.64 1.66; F 5.92 7.04 2.05; Si 6.92 7.90 0.98; F 1.28 3.03 2.06; Si 1.67 1.79 0.98; F 0.29 9.09 1.98; Si -1.06 9.32 0.94; F 7.17 4.89 3.10; Si 6.86 4.36 1.62; F -2.01 4.39 2.78; Si -1.90 4.52 1.15; F -5.33 10.00 3.97; Si -4.80 9.99 2.46; F 10.29 1.81 3.09; Si 9.81 1.42 1.60; F -2.78 7.78 3.98; Si -2.87 8.31 2.47; F 3.80 0.99 3.98; Si 3.41 0.56 2.49; F 6.64 1.40 3.10; Si 6.44 1.97 1.61; F 2.61 6.35 2.49; Si 2.59 6.24 0.87; F -0.08 6.64 3.17; Si -0.42 6.26 1.66; F 3.96 8.71 3.13; Si 3.72 9.30 1.65"}}, {"copies": 15, "per_nm²": 12.5, "each_further_copy_eV": {"rev-vdW-DF2": -1.15, "r²SCAN+rVV10": -1.46, "optB88-vdW": -0.96, "RPBE": -0.41, "range": "1.05 eV, 106% of their mean size (0.50 eV without RPBE)", "signs": "agree"}, "mean_of_all_copies_eV": {"rev-vdW-DF2": -2.37, "r²SCAN+rVV10": -2.56, "optB88-vdW": -2.28, "RPBE": -1.81}, "in_rev-vdW-DF2": {"copies_by_their_bonds": {"Si to 3 Mo": 7, "Si to 1 Mo": 3, "F to 1 Mo; Si to 6 Mo": 2, "Si to 6 Mo": 1, "F to 1 Mo; Si to 7 Mo": 1, "Si to 7 Mo": 1}, "bonds_to_the_slab_Å": {"F–Mo": "2.38 to 2.55", "Si–Mo": "2.46 to 3.14"}, "to_the_nearest_other_copy_Å": "2.34 to 2.78", "contacts_of_bonding_length_between_copies": {"Si–Si": 17}, "mean_bader_charge_e": -0.17, "work_function_eV": 6.66, "largest_move_of_a_slab_atom_Å": 0.36, "the_last_copy_is_bonded": "Si to 3 Mo", "the_last_copy's_wavenumbers_cm-1": "157 160 231 254 315 883", "structure_Å": "F 5.92 7.07 2.01; Si 6.97 7.90 0.95; F -5.33 9.93 3.96; Si -4.76 9.96 2.46; F 3.79 3.94 3.12; Si 4.37 3.84 1.63; F 0.13 9.00 2.10; Si -1.08 9.34 0.97; F 7.10 5.00 3.11; Si 6.81 4.48 1.61; F -1.12 1.91 3.12; Si -1.55 1.54 1.62; F 6.08 2.01 3.31; Si 6.14 2.22 1.70; F -2.75 7.78 3.98; Si -2.87 8.30 2.47; F -2.07 4.40 2.81; Si -1.95 4.55 1.17; F 1.26 3.03 2.04; Si 1.69 1.79 0.96; F 3.70 0.98 4.02; Si 3.38 0.59 2.50; F 2.60 6.38 2.47; Si 2.55 6.27 0.85; F 4.09 8.66 3.11; Si 3.97 9.20 1.61; F 7.82 0.34 3.25; Si 8.09 0.56 1.67; F -0.08 6.56 3.19; Si -0.41 6.25 1.66"}}, {"copies": 16, "per_nm²": 13.3, "each_further_copy_eV": {"rev-vdW-DF2": 0.87, "r²SCAN+rVV10": 1.0, "optB88-vdW": 0.98, "RPBE": 1.58, "range": "0.71 eV, 64% of their mean size (0.13 eV without RPBE)", "signs": "agree"}, "mean_of_all_copies_eV": {"rev-vdW-DF2": -2.17, "r²SCAN+rVV10": -2.34, "optB88-vdW": -2.07, "RPBE": -1.6}, "in_rev-vdW-DF2": {"copies_by_their_bonds": {"Si to 3 Mo": 6, "Si to 1 Mo": 4, "Si to 6 Mo": 3, "F to 1 Mo; Si to 6 Mo": 3}, "bonds_to_the_slab_Å": {"F–Mo": "2.46 to 2.48", "Si–Mo": "2.26 to 3.04"}, "to_the_nearest_other_copy_Å": "2.42 to 2.58", "contacts_of_bonding_length_between_copies": {"Si–Si": 18}, "mean_bader_charge_e": -0.15, "work_function_eV": 6.2, "largest_move_of_a_slab_atom_Å": 0.66, "the_last_copy_is_bonded": "Si to 3 Mo", "the_last_copy's_wavenumbers_cm-1": "162 183 241 282 297 799", "structure_Å": "F -5.34 10.05 3.98; Si -4.78 9.99 2.47; F -2.65 7.86 3.97; Si -2.91 8.35 2.47; F 5.70 4.00 2.69; Si 5.63 3.69 1.04; F 2.95 10.23 2.69; Si 3.25 10.32 1.05; F 3.15 4.47 3.14; Si 3.04 5.02 1.63; F 3.79 1.06 3.96; Si 3.47 0.60 2.46; F -0.93 2.13 3.26; Si -1.15 1.93 1.66; F -1.07 4.72 2.69; Si -1.30 4.95 1.05; F 1.33 2.88 2.10; Si 1.89 1.76 0.94; F 0.14 9.07 2.09; Si -1.12 9.15 0.95; F 8.41 2.91 4.48; Si 8.41 2.90 2.92; F 0.61 6.70 3.14; Si 1.14 6.52 1.63; F 6.52 1.19 3.26; Si 6.45 1.48 1.66; F 6.10 6.99 2.09; Si 6.79 8.05 0.94; F 3.81 7.79 3.14; Si 3.39 7.42 1.63; F 7.87 5.43 3.26; Si 8.16 5.33 1.66"}}], "denser_layers": "The search stopped once further copies bound over 3.5 eV more weakly than a lone one on PET-MAD. Beyond 15 in the cell further copies bind over 3.5 eV more weakly than a lone one in rev-vdW-DF2, so those rows are forced packings. A real layer may saturate well before that.", "unevenness": "In rev-vdW-DF2 these counts lie above patches of a thinner and a denser layer: 8 (0.40 eV a cell). Either the copies gather into islands, or the cell or the search missed a lower arrangement.", "whether_the_methods_agree_on_further_copies": {"margin_eV": 0.05, "on_each_member's_sign": {"agree": 9, "disagree": 0}, "on_each_pair's_order": {"agree": 33, "disagree": 0, "too_close_to_tell": 3}}, "run_times": ["a search for a fragment's layers with the learned potential PET-MAD (118 atoms): 3,726 s on 16 vCPUs (AMD EPYC).", "anneals by molecular dynamics, and relaxations with a learned potential, and not DFT, 9 runs (86 to 116 atoms): 92 to 168 s each on one shared H100.", "relaxations with a learned potential, and not DFT, 9 runs (86 to 116 atoms): 1 to 2 s each on one shared H100.", "rev-vdW-DF2 relaxation of a slab in our DFT code, 32 runs (84 to 116 atoms): 71 to 576 s each on 16 vCPUs (AMD EPYC, Intel Xeon).", "rev-vdW-DF2 single point on a slab in our DFT code, with a search for lower electronic states, 11 runs (84 to 116 atoms): 73 to 2,044 s each on 16 vCPUs (AMD EPYC, Intel Xeon).", "r²SCAN+rVV10 single point on a slab in our DFT code, with a search for lower electronic states, 10 runs (84 to 116 atoms): 220 to 713 s each on 16 vCPUs (AMD EPYC, Intel Xeon).", "optB88-vdW single point on a slab in our DFT code, with a search for lower electronic states, 10 runs (84 to 116 atoms): 70 to 338 s each on 16 vCPUs (AMD EPYC, Intel Xeon).", "RPBE single point on a slab in our DFT code, with a search for lower electronic states, 10 runs (84 to 116 atoms): 61 to 220 s each on 16 vCPUs (AMD EPYC, Intel Xeon).", "rev-vdW-DF2 force constants of an adsorbate by finite differences in our DFT code, 9 runs (86 to 116 atoms): 263 to 592 s each on 16 vCPUs (AMD EPYC, Intel Xeon)."]}